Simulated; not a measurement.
{"material": "amorphous HfSiO₄", "defect": "P in place of Si", "method": "These results are calculated by density functional theory, in the hybrid HSE06 unless a key names another functional. The film is modelled by 6 periodic cells, with no surface, which were chosen from 8 for a low energy, a wide gap and few dangling bonds. First the learned potential PET-MAD-S 1.6 quenched them from the melt at about 70 K/ps, with springs to keep hot anions from pairing. r²SCAN then aged each by keeping whichever of over 100 local disturbances lowered it, and r²SCAN+rVV10 relaxed it to zero stress. Plain r²SCAN then relaxed its atoms once more. Each site is a random Si atom of a cell. The film only relaxes about the defect, and isn't melted or annealed with it, so an impurity that was there during growth may be bonded otherwise. Our plane-wave PAW DFT code relaxed each charge at fixed volume and spin, first in r²SCAN (500 eV) from distorted starts and from the neighbouring charges' structures, and then in HSE06 (450 eV) from the best of those, at Γ. Spin–orbit coupling and zero-point motion are left out. Charged cells have Kumagai and Oba's correction, and vertical levels that of Gake et al., both in our own code, with the film's dielectric constants from perturbation theory in r²SCAN, at Γ in one to three of its cells.", "known_error": "In our tests, mostly on vacancies, H and main-group guests in oxides and nitrides, a site's thermodynamic level in HSE06 moved by 0.05 eV in VASP at the same structures (root mean square), by 0.2 in a cell four times as large, and by 0.2 with 60% more starts, which moved a mean of six sites by 0.1. Most hardly moved, and a few by 1 eV or more. Those starts moved HSE06's vertical levels by 0.4 eV, and formation energies in both HSE06 and r²SCAN by 0.2, apart from two sites in Si₃N₄. Where we compared them, HSE06's gaps of such cells lay from about 1.5 eV under measured ones (SiO₂ and AlN) to about 1 over (Nb₂O₅), so whether a level near an edge is in a real film's gap isn't settled.", "check_against_measurements": "In HSE06, eleven vertical levels in amorphous oxides were 0.9 eV from measured absorption, photoemission and detrapping energies (root mean square), which misses our bar of 0.6, though an absorption also has the attraction that these leave out. The error in a change was 1.2 eV, against 2.1 for predicting none. HSE06's thermodynamic levels in two silicate glasses failed against redox potentials in melts: under 80% of pairs were in order, and changes were worse than predicting none. A melt compensates each charge and these cells don't, and the errors follow the defect's charge, by about 1 eV for each unit.", "definitions": "A level is the Fermi level at which two relaxed charges are equal in energy, whatever barrier lies between them. A vertical level keeps the atoms of its first charge, and has no attraction between electron and hole. Each method's edges are its own highest filled and lowest empty levels of the same cell with nothing added. They can be tail states, and they and the film's own traps can lie on the miscoordinated atoms that a fast quench leaves. U is the level at which a charge gains an electron less that at which it loses one. It is given only at sites where every carrier is on or beside the defect, and the spin on the P changes in both steps with no bond between anions made or broken, so its mean needn't be the difference of the mean levels. A carrier counts as spread if under about half of it lies in a sphere of 15 atoms' volume. So small a cell can't hold a shallow, hydrogen-like state. A state with no unpaired electron is spin-restricted. Each method has its own state of each charge, which is the lowest that it found, except that one with a spread carrier has to be 0.7 eV lower to count, and one with a carrier trapped elsewhere 0.5 eV. Charges that weren't tried can be lower, as the film itself can trap further carriers. A bond is any contact within 0.45 Å of the covalent radii's sum that no third atom bridges at over 80°. Formation energies have the Fermi level at the method's own valence edge, and exchange atoms with black P and Si. They leave out what the glass itself gained, where undoing the defect shows a gain. If the P held all the change, its formal valence would be the charge plus 4. An atom's spin or share is that in its Voronoi cell.", "charges_tried": ["+1", "0", "−1"], "site": "2 of 6", "place_angstrom": [7.08, 0.92, 4.85], "bonds_of_the_Si_that_was_there_in_r2scan": "O at 1.60, O at 1.62, O at 1.63, O at 1.64 Å", "the_host_cells_atoms_by_number_of_bonds_in_r2scan": {"Hf": {"5": 3, "6": 8, "7": 5, "8": 2}, "O": {"2": 35, "3": 32, "4": 5}, "Si": {"4": 18}}, "structure_before_relaxing_made_from_the_r2scan_host": {"lattice_angstrom": [[11.216, -0.168, -0.146], [-0.168, 11.274, -0.493], [-0.139, -0.49, 11.715]], "positions_angstrom": {"Hf1": [1.93, 1.25, 8.39], "Hf2": [2.91, 9.06, 1.54], "Hf3": [10.09, 8.39, 4.92], "Hf4": [0.16, 4.84, 1.02], "Hf5": [9.53, 5.81, 10.0], "Hf6": [2.87, 10.13, 9.76], "Hf7": [6.29, 4.38, 2.33], "Hf8": [3.73, 6.86, 9.02], "Hf9": [10.75, 9.46, 1.72], "Hf10": [5.75, 0.67, 1.84], "Hf11": [1.45, 8.65, 7.02], "Hf12": [9.83, 2.53, 3.53], "Hf13": [9.43, 9.12, 8.58], "Hf14": [6.83, 5.53, 8.17], "Hf15": [1.08, 7.36, 10.75], "Hf16": [6.08, 7.21, 0.32], "Hf17": [0.97, 0.13, 5.03], "Hf18": [6.47, 8.53, 9.3], "O19": [9.74, 5.62, 2.14], "O20": [7.27, 0.01, 6.18], "O21": [1.06, 9.47, 5.3], "O22": [1.35, 10.7, 2.19], "O23": [5.61, 6.73, 10.04], "O24": [9.31, 8.12, 2.23], "O25": [11.22, 6.27, -0.28], "O26": [7.49, 9.39, 7.6], "O27": [4.58, 8.04, 1.12], "O28": [2.6, 1.83, 1.89], "O29": [9.45, 2.21, 8.17], "O30": [4.78, 4.81, 3.42], "O31": [7.71, 4.03, 3.76], "O32": [6.89, 4.81, 6.34], "O33": [3.09, 2.79, 7.92], "O34": [0.94, 1.02, 6.74], "O35": [7.64, 3.45, 0.33], "O36": [2.51, 5.75, 4.5], "O37": [10.19, -0.3, 8.95], "O38": [7.93, 9.89, 9.94], "O39": [8.47, 1.25, 4.09], "O40": [7.17, 4.47, 9.86], "O41": [9.7, 3.88, 11.03], "O42": [3.83, 0.64, 9.33], "O43": [7.16, 6.43, 2.04], "O44": [5.62, 9.14, 5.75], "O45": [0.48, 1.97, 9.48], "O46": [6.55, 2.37, 5.43], "O47": [9.89, 2.95, 1.48], "O48": [4.76, 4.96, 8.35], "O49": [11.25, 4.01, 7.08], "O50": [0.69, 6.78, 6.68], "O51": [2.0, 0.77, -0.49], "O52": [8.05, 7.11, 8.97], "O53": [5.71, 2.35, 10.27], "O54": [11.26, 1.35, 3.76], "O55": [1.95, -0.84, 8.53], "O56": [7.51, 0.28, 1.08], "O57": [3.42, 7.96, 6.87], "O58": [9.55, 10.2, 0.39], "O59": [0.28, 7.05, 3.86], "O60": [8.51, 6.8, -0.02], "O61": [8.97, 4.82, 8.13], "O62": [2.76, 0.8, 4.42], "O63": [4.92, 6.66, 5.15], "O64": [4.0, 4.26, 5.93], "O65": [10.4, 7.92, 9.88], "O66": [4.52, 8.95, 9.31], "O67": [2.79, 6.28, 10.58], "O68": [2.41, 8.95, 11.32], "O69": [0.91, 8.43, 1.08], "O70": [9.02, 3.35, 5.86], "O71": [3.8, 10.9, 1.83], "O72": [0.2, 5.91, 9.16], "O73": [5.77, 7.29, 7.58], "O74": [6.1, 0.27, 3.76], "O75": [1.98, 8.13, 9.0], "O76": [10.45, 9.96, 3.64], "O77": [1.57, 5.7, 2.08], "O78": [9.32, 1.36, 10.7], "O79": [4.89, 0.57, -0.14], "O80": [2.42, 5.34, 7.86], "O81": [9.3, 6.49, 4.73], "O82": [10.82, 4.25, 3.93], "O83": [3.54, 2.85, -0.38], "O84": [6.97, 9.04, -0.13], "O85": [8.25, 8.99, 5.14], "O86": [5.72, 2.57, 1.97], "O87": [-0.79, 8.85, 7.06], "O88": [5.74, 5.06, 0.31], "O89": [2.63, 7.98, 3.17], "O90": [1.11, 3.29, 0.37], "Si91": [2.23, 2.15, 0.32], "Si92": [10.29, 5.73, 3.76], "Si93": [9.19, 3.06, 0.0], "Si94": [7.47, 3.69, 5.36], "Si95": [4.91, 7.8, 6.26], "Si96": [8.21, -0.95, 0.35], "Si97": [8.7, 6.79, 1.59], "Si98": [3.6, 4.21, 7.48], "Si99": [6.42, 3.61, 10.97], "Si100": [4.05, 5.35, 4.75], "Si101": [7.13, 9.71, 6.02], "Si102": [10.17, 1.27, 9.29], "Si103": [1.81, 6.64, 3.36], "Si104": [4.61, 1.87, -1.09], "Si105": [2.7, 0.56, 2.85], "Si106": [0.77, 5.55, 7.69], "Si107": [9.69, 3.58, 7.34], "P108": [7.08, 0.92, 4.85]}}, "gap_in_hse06_ev": 6.01, "gap_in_r2scan_ev": 4.84, "levels": [{"charges": "+1/0", "above_valence_edge_in_hse06_ev": 5.43, "below_conduction_edge_in_hse06_ev": 0.58, "above_valence_edge_in_r2scan_ev": 4.54, "notes_on_hse06": ["Here a carrier lies mainly on the film's atoms beyond the defect's first neighbours at charge 0, in a trap that the film has anyway or that the defect made."]}, {"charges": "0/−1", "above_valence_edge_in_hse06_ev": 3.72, "below_conduction_edge_in_hse06_ev": 2.29, "above_valence_edge_in_r2scan_ev": 2.82, "notes_on_hse06": ["Here a carrier lies mainly on the film's atoms beyond the defect's first neighbours at charge 0, in a trap that the film has anyway or that the defect made."]}, {"charges": "+1/−1", "above_valence_edge_in_hse06_ev": 4.57, "below_conduction_edge_in_hse06_ev": 1.44, "above_valence_edge_in_r2scan_ev": 3.68}], "states_in_hse06": [{"charge": "+1", "unpaired_electrons": 0, "lowest_of_the_charges_tried_at_fermi_levels": "below 4.57 eV", "formation_energy_in_r2scan_ev": -0.78, "correction_included_in_hse06_ev": 0.2, "bonds_of_the_added_P": "O at 1.50, O at 1.52, O at 1.55, O at 1.56 Å", "unpaired_electrons_tried_in_either_method": [0], "starts": {"HSE06": 1, "r²SCAN": 7}, "largest_force_ev_per_angstrom": 0.031}, {"charge": "0", "unpaired_electrons": 1, "carriers": "some trapped elsewhere in the film", "formation_energy_in_r2scan_ev": 3.77, "bonds_of_the_added_P": "O at 1.50, O at 1.52, O at 1.55, O at 1.56 Å", "atoms_with_most_spin": [{"atom": "Hf16", "spin": 0.5, "from_the_added_atom_angstrom": 6.4, "bonds": "O at 1.92, O at 2.14, O at 2.15, O at 2.26, O at 2.26, O at 2.48 Å"}], "other_minima": [{"uncorrected_energy_over_this_in_hse06_ev": 1.09, "unpaired_electrons": 1, "carriers": "on or beside the defect"}], "unpaired_electrons_tried_in_either_method": [1], "starts": {"HSE06": 2, "r²SCAN": 15}, "largest_force_ev_per_angstrom": 0.029, "relaxed_positions_of_atoms_that_moved_over_0.15_angstrom": {"O39": [8.42, 1.17, 4.22], "O43": [7.22, 6.22, 2.12], "O84": [6.9, 9.12, -0.28]}}, {"charge": "−1", "unpaired_electrons": 0, "carriers": "on or beside the defect", "lowest_of_the_charges_tried_at_fermi_levels": "above 4.57 eV", "formation_energy_in_r2scan_ev": 6.59, "correction_included_in_hse06_ev": 0.05, "bonds_of_the_added_P": "O at 1.54, O at 1.59, O at 1.60, Hf at 2.94 Å", "other_minima": [{"uncorrected_energy_over_this_in_hse06_ev": 0.05, "unpaired_electrons": 0}], "unpaired_electrons_tried_in_either_method": [0, 2], "starts": {"HSE06": 2, "r²SCAN": 31}, "largest_force_ev_per_angstrom": 0.021, "relaxed_positions_of_atoms_that_moved_over_0.15_angstrom": {"Hf1": [2.0, 1.25, 8.67], "Hf3": [9.87, 8.13, 4.77], "Hf9": [10.68, 9.75, 1.85], "Hf12": [9.91, 1.99, 3.42], "Hf17": [1.16, 0.12, 5.24], "O20": [7.49, -0.1, 5.97], "O21": [1.72, 9.64, 5.44], "O22": [1.49, 10.71, 2.4], "O24": [9.32, 8.11, 2.48], "O32": [6.8, 4.64, 6.34], "O33": [3.17, 2.8, 8.14], "O34": [1.32, 0.97, 6.94], "O39": [10.38, 0.43, 2.38], "O42": [3.97, 0.58, 9.35], "O46": [6.78, 2.15, 5.41], "O47": [9.97, 2.98, 1.32], "O51": [2.06, 0.9, -0.66], "O54": [10.91, 1.31, 4.82], "O55": [1.91, -0.87, 8.7], "O57": [3.42, 7.85, 7.0], "O58": [9.41, 9.69, 0.33], "O59": [0.23, 6.78, 3.95], "O62": [2.72, 1.13, 4.41], "O65": [10.43, 7.97, 9.73], "O69": [0.85, 8.66, 1.08], "O71": [3.91, 10.98, 1.98], "O74": [6.53, 0.29, 3.72], "O76": [10.7, 9.73, 3.9], "O78": [9.19, 1.4, 10.59], "O81": [9.25, 6.15, 4.7], "O82": [10.76, 3.93, 3.63], "O84": [6.81, 9.07, -0.24], "O85": [8.03, 8.7, 5.03], "O87": [-0.8, 8.88, 6.84], "O90": [1.22, 3.39, 0.29], "Si92": [10.25, 5.43, 3.7], "P108": [7.52, 0.9, 4.73]}}]}